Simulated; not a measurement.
{"series": "the reactions of one O vacancy (at O113, a vacancy of O) in a stack of amorphous HfO₂ on amorphous In₂O₃, by the reagent", "what_changes": "the reagent", "about": "These values are gathered from the members' own records, and the series may have further members that aren't given here. A pair of members is compared in the methods that have both. The methods disagree on it if two put it in opposite orders, each by more than any stated margin, and it's otherwise too close to tell if one is within that margin. Signs are counted likewise. A percentage is null where the mean size is within the margin. Agreement between methods doesn't show that they're right.", "quantities": [{"quantity": "the barrier from the start, in eV", "methods_and_checks": ["Plane-wave PAW DFT, with waves that fade out about a cutoff of 510 eV and end at 561, the one k-point (¼, ¼, ¼) and 0.01 eV of Gaussian smearing. A learned potential proposed each route, and r²SCAN and HSE06 each relaxed its ends and its elastic band, unless a member's note says otherwise. The other hybrids are single points on HSE06's path, and the other functionals on r²SCAN's. Each member has its own lowest route, so the partner atoms can differ, as well as what the series changes. A route has a start and an end. Each is this route's own local minimum, with the reactants or the products side by side, and their lowest form can lie well under it. Against 10 measured activation energies of H₂'s reaction with dangling bonds and of the H's loss, with zero-point terms, HSE06 was 0.35 eV off on average (16% of their size). That missed our marks, but beat predicting no change between like cases. The others' mean misses were: HISS 0.36 eV (17%), r²SCAN 0.39 eV (18%). At the Si and Ge of a channel, its barriers counted from H₂ in the gas were on average 0.33 eV too low (21%), and its energies to free an H atom 0.48 eV too high (18%). Some of the measured barriers count from H₂ dissolved in the oxide, which could move that first error by 0.1 eV (6%) either way. Those are all in Si, SiGe, SiC or SiO₂, and no other material's, passivant's or step's energy was checked."], "members": [{"member": "H that leaves", "note": "The step is H in the O vacancy → the vacancy + H on a nearby anion, in a cell of charge +1. In HSE06 O89 has left its own site at the end, and lies 0.2 Å from the vacancy's. So the vacancy has moved, and the energies that use the end include that move. In HSE06 the program warned that an end may lie above its minimum, which would make the barrier from it too low. In HSE06 and r²SCAN an atom over 5 Å away moves by over 0.4 Å between the ends, so the energies may include a change in the stack itself. In HSE06 the path passes a well of at least 0.32 eV, so it is more than one step, and only one of its tops was climbed. In r²SCAN the path passes a well of at least 0.49 eV, so it is more than one step, and only one of its tops was climbed. The two paths differ in whether In1–O225 and In24–O174 change, so some of the functionals' spread may come from that.", "HSE06": 2.12, "HISS": 2.35, "r²SCAN": 2.12}, {"member": "a proton that strips its H", "note": "The step is H in the O vacancy + H on a nearby anion → the vacancy + H₂, in a cell of charge +2. The two functionals' paths differ, so only the values on HSE06's are given here. In r²SCAN the program warned that an end may lie above its minimum, which would make the barrier from it too low. In r²SCAN an atom over 5 Å away moves by over 0.4 Å between the ends, so the energies may include a change in the stack itself. The two paths differ in whether In2–O79, In8–O239, In17–O126, In8–O115, Hf139–H252, In8–O64, In13–O174, In17–O57, In38–O126 and In38–O225 change, so some of the functionals' spread may come from that. HSE06's start relaxed to another structure than r²SCAN's, with an atom over 0.7 Å away, so their reaction energies and the barriers from there can't be compared.", "HSE06": 1.15, "HISS": 1.23}], "agreement": {"margin": 0.05, "all methods": {"on_each_member's_sign": {"agree": 2, "disagree": 0}, "on_each_pair's_order": {"agree": 1, "disagree": 0}}, "HISS against HSE06": {"on_each_member's_sign": {"agree": 2, "disagree": 0}, "on_each_pair's_order": {"agree": 1, "disagree": 0}, "mean_difference": 0.155, "mean_absolute_difference_as_percent_of_the_mean_size": 9.5, "mean_absolute_difference_in_changes_between_members_as_percent_of_their_mean_size": 15.5}}}]}